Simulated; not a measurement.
{"formula": "EuVO4", "space_group": "I4_1/amd", "property": "the gap in a hybrid made for molecules, with unscreened exchange at long range", "method": {"name": "a long-range corrected hybrid, starting from the crystal as relaxed in r²SCAN", "program": "dft", "settings": {"hybrid": "CAM-B3LYP"}, "run_in": "CAM-B3LYP", "as_run": ["The DFT code calculated the crystal as relaxed in r²SCAN, with no atom moved and in its magnetic order, in CAM-B3LYP, which has 19% exact exchange at short range and 65% at long range, with parameters fitted to molecules."], "in_general": "CAM-B3LYP (Yanai et al., 2004) and LC-ωPBE (Vydrov and Scuseria, 2006) lack a crystal's screening. Spin–orbit coupling and zero-point motion are left out. Allowing for those, in our tests CAM-B3LYP's gaps were 1 to 3 eV too wide in semiconductors and main-group oxides, and LC-ωPBE's 4 to 5, reaching 5 and 7 with partly filled d shells. CAM-B3LYP was within about 1 eV in alkali halides and alkaline-earth fluorides. The DFT code gives the levels and the moments. Our own scripts find the band edges, taking levels between the k-mesh's points from a like hybrid of shorter range.", "caveats": ["Those differ slightly, which adds to the error of any difference between the runs, and can by itself fail a check."]}, "notes": ["The DFT code calculated the crystal as relaxed in r²SCAN, with no atom moved and in its magnetic order, in CAM-B3LYP, which has 19% exact exchange at short range and 65% at long range, with parameters fitted to molecules."], "values": {"band_gap_by_CAM-B3LYP_in_eV": 6.95}, "structure": {"origin_choice": 2, "cell": {"a": 7.247, "c": 6.36}, "sites": [["Eu", "4a", 0, 0.75, 0.125], ["V", "4b", 0, 0.25, 0.375], ["O", "16h", 0, 0.0685, 0.2036]], "relaxed_in": "r²SCAN", "starting_structure": "a calculated one from the Materials Project"}, "notes_on_the_results": {"notes": ["Band gap (CAM-B3LYP): 6.95 eV, direct, at Γ. Both edges belong to the majority spin. That is from a start with the d or f orbitals filled another way, which ends 36 meV per atom below the usual start, with no atom moved. r²SCAN's own gap is 0.50 eV, from a point near k = (0, 0, 0.72) to a point near k = (0, 0, 0.44), and its least direct gap within one spin is 0.53 eV. Here k is in the reciprocal axes of the conventional cell.", "Moments in CAM-B3LYP: Eu 5.89 (5.93 before) μB, with a net moment of 6.00 μB per formula unit."]}, "run_times": {"this_calculation": ["CAM-B3LYP single point, 2 runs (12 atoms, 45 k-points, spin-polarised): 69 s to 2.1 min each on 16 vCPUs (Intel Xeon).", "The DFT code, double-range-separated hybrid single point with band energies, 2 runs (12 atoms, 45 k-points, bands at 8 k-points, spin-polarised): 2.2 to 3.0 min each on 16 vCPUs (Intel Xeon).", "PBEsol+U single point (12 atoms, 3×3×3 k-mesh, spin-polarised): 9 s on 4 vCPUs (Intel Xeon).", "PBEsol+U search for the lowest filling of the orbitals (12 atoms, 3×3×3 k-mesh, spin-polarised, light settings): 34 s on 4 vCPUs (Intel Xeon).", "PBEsol+U single point (12 atoms, 3×3×3 k-mesh, spin-polarised): 10 s on 16 vCPUs (Intel Xeon).", "Together these used 2.4 vCPU-hours."]}}